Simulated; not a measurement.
{"formula": "La2RuIr3Si4", "space_group": "P-4m2", "property": "optical response and colour of a metal", "method": {"name": "r²SCAN", "program": "dft", "known_error": "In our tests on 21 metals, its reflectance near 633 nm missed the measured one by 4 percentage points in the median, but by 19 to 28 in copper, TiN and AuAl₂, and in an earlier test by 38 in VN."}, "notes": ["The spectrum is that of independent particles, without local fields or spin–orbit coupling. The free electrons' damping isn't calculated, but taken as 0.1 eV. The transitions between bands are smeared by 0.1 eV, and their lifetimes, which would smooth peaks and dips, are left out.", "A reflectance is a flat surface's at normal incidence, and the colour is that of its mirror reflection in daylight. They and ε are means over polarisations. The film is free-standing and has that mean ε, and the sunlight is AM1.5G. The sphere is far smaller than the wavelength, and a value for a range is a mean over photon energy.", "r²SCAN misplaces the f levels of La, so the transitions from or to them are unreliable.", "The lowest plasmon is taken as the first energy at which ε₁ rises through zero with an ε₂ under 2, or under 5 if that zero is sharp. The strongest peak of energy loss can lie far higher. Over 8 eV ε₁ often grazes zero, so the plasmon can be many eV wide, and another zero could have counted. Its energy hasn't been tested against measurement."], "structure": {"cell": {"a": 4.155, "c": 10.242}, "sites": [["La", "2g", 0, 0.5, 0.2473], ["Ru", "1a", 0, 0, 0], ["Ir", "1b", 0.5, 0.5, 0], ["Ir", "1c", 0.5, 0.5, 0.5], ["Ir", "1d", 0, 0, 0.5], ["Si", "2g", 0, 0.5, 0.6211], ["Si", "2g", 0, 0.5, 0.8852]], "relaxed_in": "r²SCAN", "starting_structure": "a guess, made by putting other elements into another crystal's structure, and relaxing or resizing it with learned potentials"}, "values": {"unscreened_plasma_energy_of_free_electrons_eV": 3.6, "least_unscreened_plasma_energy_over_polarisations_eV": 3.05, "polarisation_of_plasmon_and_onset": "along c", "lowest_plasmon_eV": 16.26, "interband_onset_eV": null, "reflectance_percent": {"450 nm": 42, "550 nm": 40, "633 nm": 42, "650 nm": 43}, "permittivity_at_633_nm": {"ε1": 5.3, "ε2": 13}, "interband_ε2": {"0.5 eV": 24, "0.75 eV": 23, "1 eV": 22, "1.25 eV": 16, "1.5 eV": 14, "2 eV": 13, "3 eV": 11, "5 eV": 10}, "colour_CIELAB": {"L*": 70, "a*": 1, "b*": 0, "C*": 1}, "sunlight_absorbed_by_an_opaque_piece_percent": 50, "daylight_through_a_10_nm_film_percent": 32, "width_of_hyperbolic_range_eV": 0.0, "absorption_of_a_small_sphere_in_water_um2_per_um3": {"400 to 700 nm": 15, "700 to 1350 nm": 7.3}, "mean_interband_ε2_from_800_to_2500_nm": 20}, "ground_state": {"method": "r²SCAN", "program": "dft", "energy_above_hull_meV_per_atom": 0, "magnetic_order": "none"}, "notes_on_the_results": {"notes": ["The free electrons' plasma energy is 3.60 eV (3.0 across c and 4.5 along c). The plasmon is given for light polarised along c, where the crystal conducts best. That polarisation's ε₁ first rises through zero at 2.03 eV, but with an ε₂ of 7.9 that is too damped to count as a plasmon. The lowest zero that is sharp, or has little loss, is the plasmon at 16.26 eV.", "For light polarised along c, the ε₂ of the transitions between bands is already over 1 at 0.3 eV, the lowest energy that is looked at, so no onset is given. A clear window, in which it stays under 1 just above the plasmon, is looked for only where the plasmon lies under 5 eV.", "At 633 nm, depending on the polarisation, it reflects 44% across c and 39% along c, a contrast of 5 points.", "The absorption of a small sphere of it in water has no strong, clear peak between 0.5 and 5 eV, but rises to 37 μm² per μm³ by 5 eV. The sphere's plasmon needs ε₁ near −3.5 and a small ε₂.", "From 0.61 eV to 2.02 eV, ε₁ is negative for one polarisation and positive for another, and that is the widest of several such stretches. But to count as hyperbolic it has to be larger in size than ε₂ in both, and no such range is 0.05 eV wide. Within that stretch it comes nearest at 1.48 eV, where ε is 8.8 + 18i across c and −9.8 + 6.9i along c."]}, "run_times": {"this_property": ["r²SCAN single point with independent-particle optics (10 atoms, 384 k-points, 97 empty bands): 42 min on 4 vCPUs (AMD EPYC)."]}}